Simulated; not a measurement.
{"formula": "Li2HoSbS4", "space_group": "P2/m", "property": "refractive index and optical absorption", "method": {"name": "r²SCAN by independent particles, moved to HSE06's gap, without excitons, local fields, phonons or spin–orbit coupling", "program": "our DFT code", "known_error": "We have no test with 4f electrons held in the core, and in our tests on 54 other crystals with direct gaps over 1.2 eV, it missed the refractive index measured below the gap by 3% on average."}, "notes": ["If p, d or f levels of Sb form a band edge, spin–orbit coupling mixes them, which can shrink the spread between polarisations. The 4f electrons of Ho are held in the core, so every transition from or to them is missing, and the real crystal can absorb light below these onsets.", "The onsets share the error of HSE06's gap. In our tests on six semiconductors with 4f electrons in the core, HSE06's gap was narrower than the measured one, mostly an edge of absorption, by 0.35 eV on average and by up to 0.6.", "Coordinates of k are in the reciprocal axes of the conventional cell.", "The remaining notes are on the crystal's structure and ground state.", "Ho is calculated as trivalent, with its 4f electrons held in the core, so their moment and levels are left out. Its PAW file is pslibrary's, regenerated with an added f projector that was set by agreement with VASP.", "The gap in r²SCAN is typically 20 to 30% too narrow, by our tests.", "The ground state's values with spin–orbit coupling are our DFT code's without it, plus the changes that VASP finds in r²SCAN, since our DFT code can't add it with our PAW files that hold 4f electrons in the core."], "caution": "Some of these results are doubtful; see the notes after them.", "structure": {"cell": {"a": 6.583, "b": 3.88, "c": 6.777, "beta": 110.11}, "sites": [["Li", "1a", 0, 0, 0], ["Li", "1f", 0, 0.5, 0.5], ["Ho", "1e", 0.5, 0.5, 0], ["Sb", "1g", 0.5, 0, 0.5], ["S", "2m", 0.2512, 0, 0.7507], ["S", "2n", 0.2471, 0.5, 0.245]], "relaxed_in": "r²SCAN", "starting_structure": "a calculated one from the Alexandria database"}, "values": {"refractive_index_at_long_wavelengths": 2.79, "electronic_permittivity": 7.78, "refractive_index_at_589_nm": 3.1, "refractive_index_at_589_nm_by_polarisation": {"nearly perpendicular to the bc plane": 2.91, "along b": 3.18, "at 7° from c": 3.21}, "birefringence_at_long_wavelengths": 0.196, "birefringence_at_589_nm": 0.297, "abbe_number": null, "onset_of_direct_absorption_at_1_per_μm_eV": 2.5, "onset_above_band_gap_eV": 0.47, "onset_of_direct_absorption_at_10_per_μm_eV": 3.14, "direct_absorption_at_589_nm_per_μm": 0, "efficiency_of_an_ideal_solar_cell_0.5_μm_thick_by_direct_absorption_percent": 9.6}, "ground_state": {"method": "r²SCAN", "program": "our DFT code", "energy_above_hull_meV_per_atom": 30, "magnetic_order_without_4f_moments": "none"}, "notes_on_the_results": {"notes": ["Every transition is moved up by 0.33 eV, which makes the least direct gap 2.43 eV, as in HSE06. The band gap in HSE06 is 2.02 eV, and without phonons nothing is absorbed between the two.", "The transition across r²SCAN's least direct gap, at the zone-boundary point k = (0, 0, 0.5), is allowed: its Kane energy 2|p|²/m is 1.18 eV, as a mean over polarisations.", "Some polarisation reaches 1 per μm at 2.44 eV, and at 3.02 eV all of them do, a spread of 0.58 eV. The first polarisation lies nearly perpendicular to the ab plane and the last along b, 90° apart.", "Up to 9 eV, the mean ε₂, smoothed by 0.1 eV, has peaks of 11 at 3.4 eV, 13 at 4.8 eV and 7.1 at 7.3 eV.", "The mean index rises by 0.3540 from 656 to 486 nm, for an Abbe number of 5.9, which doesn't count, since the crystal absorbs at or near those wavelengths.", "Sunlight (AM1.5G) offers 14.1 mA/cm² above the band gap of 2.02 eV, of which a film 500 nm thick on a mirror, with no reflection at its front, absorbs 6.1 by direct transitions. With only the radiative loss of a perfect absorber with that gap, a film's efficiency would be 9.6%. With so indirect a gap a real film also absorbs with a phonon's help, as silicon does, and could be far more efficient.", "Spin–orbit coupling, which is left out, narrows the least direct gap by an estimated 0.05 eV, and may move the onsets by as much."]}, "run_times": {"this_property": ["Our DFT code, HSE06 single point with band energies (8 atoms, 54 k-points, bands at 7 k-points): 55 s on 16 vCPUs (Intel Xeon).", "Our DFT code, r²SCAN single point with independent-particle optics (8 atoms, 96 k-points, 65 bands, k·p interpolation between the k-points): 54 s on 4 vCPUs (Intel Xeon).", "Our DFT code, r²SCAN single point with independent-particle optics (8 atoms, 96 k-points, 1 k-point for the optics, 19 empty bands): 17 s on 4 vCPUs (Intel Xeon).", "Together these used 19 vCPU-minutes."]}}